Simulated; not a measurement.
{"formula": "LiNO3", "space_group": "R-3c", "property": "relaxed structure and ground state", "method": {"name": "vdW-DF-cx", "program": "VASP 6.6.1", "in_general": "The crystal is relaxed with density functional theory in VASP, a plane-wave PAW code, using vdW-DF-cx, a nonlocal van der Waals functional, with spin. DFT starts from a learned potential's guess (PET-MAD or PET-OMat) where that lies near the starting structure, and from the starting structure too where the guess goes far. A few collinear magnetic orders are tried wherever a moment survives, and the relaxation keeps the starting symmetry unless such an order lowers it. All this is at 0 K, for perfectly ordered crystals, without zero-point energy, spin–orbit coupling or a Hubbard U. VASP gives the energies, forces and stresses, and our own optimiser moves the atoms and the cell, with the stress corrected for the finite cutoff."}, "structure": {"cell": {"a": 4.715, "c": 15.046}, "sites": [["Li", "6b", 0, 0, 0], ["N", "6a", 0, 0, 0.25], ["O", "18e", 0.2674, 0, 0.25]], "relaxed_in": "vdW-DF-cx", "starting_structure": "a calculated one from the Materials Project", "before_relaxation": {"space_group": "R-3c", "cell": {"a": 4.655, "c": 14.836}, "sites": [["Li", "6b", 0, 0, 0], ["N", "6a", 0, 0, 0.25], ["O", "18e", 0.2702, 0, 0.25]]}}, "values": {"volume_Å3_per_atom": 9.66, "density_g_per_cm3": 2.37, "formation_energy_eV_per_atom": -1.074, "band_gap_eV": 3.09, "least_direct_gap_eV": 3.44, "magnetic_order": "none"}, "notes_on_the_results": {"notes": ["Relaxed LiNO₃: space group R-3c, 10 atoms in the primitive cell, 9.66 Å³ per atom, 2.37 g/cm³", "Neighbours: Li has 6 O at 2.15 Å [LiO₆ octahedron]. N has 3 O at 1.26 Å. O has 1 N at 1.26 Å and 2 Li at 2.15 Å. The shortest Li–Li distance is 3.70 Å.", "Formation energy: −1.074 eV per atom, from bcc Li (space group Im-3m), N₂ molecules and O₂ molecules.", "Magnetism: no moments survive from a start with parallel spins.", "Band gap (vdW-DF-cx): 3.09 eV, indirect, from a point near k = (0.24, 0.38, 1) to a point near k = (0, 0, 0.59). The least direct gap is 3.44 eV, at the zone-boundary point k = (0, 0.5, 1). Here k is in the reciprocal axes of the conventional cell."]}, "run_times": {"this_calculation": ["VASP, vdW-DF-cx single point, 2 runs (10 atoms): 28 s (4×4×4 k-mesh, spin-polarised, light settings) and 45 s (200 k-points) on 16 vCPUs (AMD EPYC).", "The learned potential PET-OMat, finite-difference Hessian to precondition DFT's relaxation (10 atoms): 7 s on 4 vCPUs (AMD EPYC).", "VASP, vdW-DF-cx relaxation (10 atoms, 4×4×4 k-mesh, 4 steps): 60 s on 16 vCPUs (AMD EPYC).", "VASP, vdW-DF-cx single point with band energies (10 atoms, 108 k-points, bands at 184 k-points): 96 s on 16 vCPUs (AMD EPYC).", "Together these used 62 vCPU-minutes."]}}